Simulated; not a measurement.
{"formula": "Cs2Hg3Ti2S8", "space_group": "P-1", "property": "relaxed structure and formation energy", "method": {"name": "r²SCAN+rVV10", "program": "dft"}, "notes": ["The values with spin–orbit coupling rest on a further run, with no atom moved. All the others leave it out.", "The hull is built from a list of measured and predicted phases of these elements, in the same method. Most of those were relaxed by a learned potential and then loosely by DFT, which in a few left the potential's cell as it was.", "In our tests the cohesive energies of 22 transition metals missed by 0.4 eV per atom on average, and a compound carries its elements' errors in proportion.", "A label such as Hg1 counts that element's sites, in the structure's order.", "Our list of phases has no other structure of this formula, so none was compared.", "The gap in r²SCAN+rVV10 is typically 20 to 30% too narrow, by our tests."], "values": {"formation_energy_eV_per_atom": -1.032, "energy_above_hull_meV_per_atom": 35, "cohesive_energy_eV_per_atom": 3.58, "band_gap_eV": 2.01, "gap_is_direct": false, "least_direct_gap_eV": 2.26, "density_g_per_cm3": 4.89, "volume_Å3_per_atom": 27.64, "magnetic_order": "none", "formation_energy_with_spin_orbit_eV_per_atom": -1.038, "band_gap_with_spin_orbit_eV": 2.0, "least_direct_gap_with_spin_orbit_eV": 2.24, "dimensions_of_bonding": 3, "is_polar": false, "nearest_neighbours_Å": {"Ti–S": 2.26, "Hg–S": 2.35, "Cs–S": 3.59}, "neighbours": {"Cs": "11 S at 3.59 to 4.17 Å and 1 Hg at 4.10 Å", "Hg1": "6 S (2 at 2.35, 2 at 3.25 and 2 at 3.30 Å, the nearest two 180° apart) and 2 Ti at 3.23 Å", "Hg2": "4 S at 2.42 to 2.77 Å and 1 Ti at 3.08 Å [HgS₄, with angles of 91 to 137°]", "Ti": "4 S (1 at 2.26, 2 at 2.28 and 1 at 2.29 Å) and 1 Hg at 3.08 Å [TiS₄ tetrahedron, angles 104 to 113°]", "S1 and S2": "1 Ti at 2.26 to 2.29 Å, 1 Hg at 2.35 to 2.47 Å (Ti–S–Hg 81 to 88°) and 3 Cs at 3.60 to 4.01 Å", "S3": "1 Ti at 2.28 Å, 2 Hg at 2.72 and 2.77 Å and 2 Cs at 3.59 and 3.86 Å", "S4": "1 Ti at 2.28 Å, 2 Hg at 2.42 and 3.25 Å and 3 Cs (1 at 3.65, 1 at 3.83 and 1 at 4.17 Å)"}, "shortest_distances_of_other_pairs_Å": {"Hg–Hg": 3.79}, "lowest_mixture_of_other_formulas": [{"formula": "HgS", "space_group": "P3_221", "share_of_atoms": 0.4, "formation_energy_eV_per_atom": -0.242, "structure_is_from": "the Materials Project"}, {"formula": "Cs2TiS3", "space_group": "Cmcm", "share_of_atoms": 0.297, "formation_energy_eV_per_atom": -1.66, "structure_is_from": "the Materials Project"}, {"formula": "CsTi3S6", "space_group": "P-31m", "share_of_atoms": 0.258, "formation_energy_eV_per_atom": -1.639, "structure_is_from": "our own calculations"}, {"formula": "Cs4Ti3S14", "space_group": "C2/c", "share_of_atoms": 0.045, "formation_energy_eV_per_atom": -1.217, "structure_is_from": "the Materials Project"}], "energy_above_that_mixture_meV_per_atom": 35}, "structure": {"cell": {"a": 6.545, "b": 7.853, "c": 8.925, "alpha": 105.82, "beta": 93.69, "gamma": 107.84}, "sites": [["Cs", "2i", 0.392, 0.5481, 0.7583], ["Hg", "1a", 0, 0, 0], ["Hg", "2i", 0.2189, 0.9321, 0.5935], ["Ti", "2i", 0.2318, 0.8447, 0.2373], ["S", "2i", -0.0152, 0.7, 0.0097], ["S", "2i", 0.1855, 0.6423, 0.3804], ["S", "2i", 0.2068, 0.1252, 0.3771], ["S", "2i", 0.4411, 0.1107, 0.8481]], "relaxed_in": "r²SCAN+rVV10", "before_relaxation": {"source": "a calculated one from the Open Quantum Materials Database", "space_group": "P-1", "cell": {"a": 6.67, "b": 8.012, "c": 9.183, "alpha": 106.23, "beta": 93.3, "gamma": 107.01}, "sites": [["Cs", "2i", 0.3882, 0.5436, 0.7582], ["Hg", "1a", 0, 0, 0], ["Hg", "2i", 0.2162, 0.9347, 0.5894], ["Ti", "2i", 0.2365, 0.8504, 0.2399], ["S", "2i", 0.0027, 0.7084, 0.0141], ["S", "2i", 0.1833, 0.6489, 0.3768], ["S", "2i", 0.2063, 0.1258, 0.3758], ["S", "2i", 0.437, 0.1104, 0.8385]]}}, "notes_on_the_results": {"notes": ["DFT reaches this structure both by itself and after a learned potential has taken the relaxation's first steps. No distortion of lower symmetry was looked for, except any that an order of spins or orbitals brings, so the crystal may be unstable against one.", "Through its 6 S, Hg1 shares edges with 2 Hg and 2 Ti, and corners with 2 Hg (Hg–S–Hg 134°) and 2 Ti. Through its 4 S, Hg2 shares edges with 2 Hg and 1 Ti, and corners with 1 Hg (Hg–S–Hg 134°) and 2 Ti. Through its 4 S, Ti shares edges with 2 Hg, and corners with 3 Hg. That count leaves out Cs.", "The formation energy is relative to bcc Cs, solid Hg, ω-Ti (lower in r²SCAN+rVV10 than its usual form) and orthorhombic S₈.", "No moments survive from a start with parallel spins.", "The band gap is indirect, from the zone-boundary point k = (0, 0.5, −0.5) to a point near k = (−0.52, 0.19, 0.06). The least direct gap lies at a point near k = (0.43, 0.24, −0.4). Here k is in the reciprocal axes of the conventional cell."], "on_the_method": {"known_error": "On compounds with a large volume per atom in our tests, it missed measured formation enthalpies by 0.06 eV per atom and volumes by 1.7% on average. Its competing phases and elements may have used any of our builds. Put on one zero, their energies agreed within 0.13 meV per atom in nine of ten, but about one magnetic run in fifty ended in another state."}}, "run_times": {"relaxation_and_ground_state": ["The learned potential PET-MAD, first guess at the structure, which DFT may not use (15 atoms): 19 s on 4 vCPUs (AMD EPYC).", "r²SCAN+rVV10 single point, 3 runs (15 atoms): from 9 s (24 k-points, spin-polarised) to 17 s (112 k-points) on 16 vCPUs (Intel Xeon), summing to 40 s.", "r²SCAN+rVV10 single point (15 atoms, 18 k-points): 12 s on 4 vCPUs (Intel Xeon).", "r²SCAN+rVV10 relaxation, 2 runs (15 atoms): 19 s (24 k-points, 7 steps) and 22 s (18 k-points, 6 steps) on 16 vCPUs (Intel Xeon).", "r²SCAN+rVV10 single point with band energies, 2 runs (15 atoms, 30 k-points): 15 s (bands at 66 k-points) and 37 s (bands at 117 k-points) on 16 vCPUs (Intel Xeon).", "r²SCAN+rVV10+SOC single point with band energies (15 atoms, 18 k-points, bands at 14 k-points): 27 s on 16 vCPUs (Intel Xeon).", "Together these used 45 vCPU-minutes."]}}